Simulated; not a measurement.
{"formula": "Ba2BiSbO6", "space_group": "Pn-3", "property": "band gap under pressure", "method": {"name": "r²SCAN, from cells of slightly less and more volume with the shape and atoms relaxed, at 0 K", "program": "dft", "known_error": "In our tests of r²SCAN on nine mostly stiff crystals without moments, the gap's dE/d ln V was on average 1.0 eV from the measured one and its dE/dP 7 meV per GPa, though a soft crystal's error per GPa can be many times that."}, "notes": ["The slopes leave out spin–orbit coupling, which can change them.", "The remaining notes are on the crystal's structure and ground state.", "With spin–orbit coupling a gap in r²SCAN is usually too narrow, so it needn't be nearer the real one than the gap without."], "caution": "Some of these results are doubtful; see the notes after them.", "values": {"gap_slope_with_pressure_meV_per_GPa": 14.0, "gap_slope_with_log_volume_eV": -1.88, "least_direct_gap_slope_with_log_volume_eV": null, "hydrostatic_bulk_modulus_GPa": 134}, "structure": {"origin_choice": 2, "cell": {"a": 8.575}, "sites": [["Ba", "2a", 0.25, 0.25, 0.25], ["Ba", "6d", 0.25, 0.75, 0.75], ["Bi", "4b", 0, 0, 0], ["Sb", "4c", 0.5, 0.5, 0.5], ["O", "24h", 0.0142, 0.5153, 0.7682]], "relaxed_in": "r²SCAN", "starting_structure": "a calculated one from the Materials Project"}, "ground_state": {"method": "r²SCAN", "program": "dft", "energy_above_hull_meV_per_atom": 6, "band_gap_eV": 2.24, "band_gap_with_spin_orbit_eV": 1.88, "magnetic_order": "none"}, "notes_on_the_results": {"notes": ["With 2% less and more volume (steps of 0.02 in ln V), and the shape and atoms relaxed, the pressure changes by +2.80 and −2.55 GPa, which is a bulk modulus of 134 GPa.", "The r²SCAN gap changes by +36 meV when squeezed and by −39 meV when stretched, so dE/d ln V is −1.88 eV and dE/dP is 14.0 meV per GPa.", "The least direct gap changes by −26 meV when squeezed and by +17 meV when stretched. Those make no single slope. The squeezed side alone gives a dE/d ln V of 1.31 eV and the stretched side 0.86, and neither counts as a result.", "A small strain leads to a lower energy, so the structure may be unstable, and these results are for it with its symmetry kept.", "The remaining notes are on the crystal's structure and ground state.", "The crystal lies 6 meV per atom above another structure of this formula, a measured one (COD 2100574) in space group R-3.", "The ground state's band edges weren't searched for again with spin–orbit coupling, so its gap with that may be too wide.", "Without spin–orbit coupling, a wide gap in r²SCAN of an oxide of Bi is typically within about 10% of the measured edge of absorption."]}, "run_times": {"this_property": ["r²SCAN relaxation in a fixed cell, 3 runs (40 atoms, 54 k-points): from 16 s (1 step) to 24 s (3 steps) on 16 vCPUs (Intel Xeon), summing to 62 s.", "r²SCAN single point with band energies, 3 runs (40 atoms, 3×3×3 k-mesh, bands at 6 k-points): 4 to 12 s each on 16 vCPUs, summing to 21 s.", "Together these used 22 vCPU-minutes."]}}